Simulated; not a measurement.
{"material": "amorphous SiO₂/largely crystalline HfO₂ with an oxide layer of 50% Ba and 50% Dy", "family": "dipole layers between amorphous silica and largely crystalline hafnia", "design": {"dopant": "Dy", "codopant": "Ba", "share": 50}, "added_cations_1e14_per_cm2": {"Ba": 3.63, "Dy": 3.63}, "method": "Learned potentials made this structure. NEP89 quenched the two films, and PET-MAD relaxed them, and then, with every mass set to 25 u, melted the middle of the stack at 5000 K, held it at 3200 K for 4.5 ps, cooled it to 1400 K in 9 ps and then to 100 K, and relaxed it. r²SCAN in our DFT code at 500 eV (PAW, Γ point, dipole correction) then relaxed it for up to 12 steps, towards 0.12 eV/Å. Atoms tagged 0 stayed where the potentials put them, and those tagged 2 moved as one body. The undoped stacks' and crystalline oxides' values were calculated beforehand in our DFT code, with the same PAW files. A threshold shift is the vacuum step of a blank, which is the same stack with a layer of HfO₂, less this stack's. The learned potential is poor for open 4f shells, so it melted Y in place of Dy, and only the DFT relaxation tells the two apart. There Dy is trivalent, with its 4f electrons held in the core, so their levels are left out of the gap.", "check_against_measurements": "This method missed its check: for six elements, differences between mean shifts were 0.32 V off, where 0.25 was allowed and predicting no change gives 0.44. That supports a large change's direction, and not its size. The other quantities are unchecked. No measured shift was compared for Ba. Measured with Dy alone, in other stacks: about −0.25 V from a 1 nm cap, of which an unknown share reached the interface (Van Elshocht et al., Journal of Vacuum Science and Technology B 27, 209, 2009).", "limits": "There is no silicon channel, gate metal or fixed charge, and the layer was put at the interface by hand. The potentials have no explicit long-range electrostatics. PET-MAD's energies favour large dipoles more than r²SCAN's do, so it probably exaggerates differences between layers. The slab's free faces can set its gap. The melt's height is fixed by an assumed volume for each oxide, which the added thickness mostly repeats.", "note": "This is one small glass. Its step scatters from glass to glass by 0.6 to 1.2 V, depending on the layer, so only the mean of many is a prediction. A state's shares are as our DFT code divides it among the atoms, and another division would give other shares.", "caution": "Some of these results are doubtful; see the notes after them.", "zero_of_the_shifts": "The blank only adds HfO₂ to HfO₂, which should shift nothing, yet its vacuum step lies 0.26 ± 0.05 V from that of the stack with no layer, for an unknown cause. So the zero of these shifts is unsure by about that much, and those from the blank were mostly more negative than the measured ones.", "threshold_shift_of_all_cells_V": {"mean": -0.98, "standard_error": 0.08, "cells": 128, "mean_from_the_stack_with_no_layer": -0.715}, "r2SCAN": {"vacuum_step_hafnia_less_silica_eV": -1.174, "slab_gap_eV": 4.34, "highest_filled_state_shares": {"O": 0.95, "Si": 0.0, "Hf": 0.04, "Dy": 0.0, "Ba": 0.0}, "lowest_empty_state_shares": {"O": 0.39, "Si": 0.0, "Hf": 0.59, "Dy": 0.01, "Ba": 0.0}, "threshold_shift_V": -0.829, "largest_force_left_eV_per_angstrom": 0.078, "dopants": {"Ba": {"effective_coordination_number": 7.04, "oxygen_bond_angstrom": 2.741, "share_of_its_oxygens_on_Si": 0.53, "share_of_its_oxygens_on_Hf": 0.57}, "Dy": {"effective_coordination_number": 6.08, "oxygen_bond_angstrom": 2.308, "share_of_its_oxygens_on_Si": 0.53, "share_of_its_oxygens_on_Hf": 0.47}}, "Si_O_Si_bridges": 41, "oxygens_on_one_Si": 14, "O_O_bonds": 0}, "structure_from_the_learned_potentials": {"cell_angstrom": [10.5, 10.5, 30.0], "elements": "O O Si O Si Si Si O O O O Si O O O O O O O Si O Si O Si O Si Si O O Si O Si O O O O O Si O O Si O Si Si O O Si O O O O Si Si O O O Si O Si O O O O O O O O Si O Si Si O Hf O O Hf O Hf O O Hf O Hf O O O O O Hf Hf O O Hf O O O O Hf O O Hf O O O O O O O Hf Hf O O O O Hf O Hf O Hf Hf O O Hf Hf Hf O O Hf O O Hf O Hf O O O O Hf O Hf O O O O O O Dy Ba Ba Ba Dy O Dy Ba O O O O O O O Dy", "tags": "011100011011011010010101011011011011110001000101111110110001100010011101221111111222212112211211212112111122122121222221122211212222211122112121111111111111111111", "positions_angstrom": [[1.367, 3.552, 9.201], [2.803, 5.491, 10.642], [6.79, 5.069, 9.742], [3.417, 6.532, 13.05], [2.68, 0.043, 7.406], [1.785, 3.06, 7.705], [7.221, 2.867, 6.09], [4.776, 9.276, 14.026], [9.291, 0.481, 10.384], [1.906, 1.447, 7.638], [3.175, 1.226, 13.014], [1.767, 0.401, 13.07], [5.672, 4.278, 8.793], [9.345, 2.243, 15.532], [3.645, 8.079, 10.871], [3.459, 10.0, 8.752], [1.338, 3.168, 15.54], [0.466, 3.497, 6.78], [2.461, 7.602, 8.732], [8.51, 2.308, 16.991], [6.526, 1.433, 5.689], [3.446, 9.275, 14.908], [8.234, 2.994, 7.442], [7.67, 0.282, 10.371], [9.153, 5.465, 6.712], [8.075, 9.312, 12.872], [6.546, 2.658, 11.496], [6.089, 9.77, 6.923], [7.235, 10.228, 11.842], [3.514, 2.791, 12.544], [8.081, 5.749, 9.03], [10.4, 9.893, 10.892], [0.34, 4.768, 11.241], [5.876, 3.805, 6.303], [1.22, 10.485, 11.618], [0.566, 1.341, 13.69], [6.469, 6.348, 10.767], [1.734, 4.252, 10.602], [10.291, 7.312, 8.025], [7.688, 7.738, 7.5], [4.943, 3.433, 7.614], [0.82, 0.817, 16.31], [8.811, 6.591, 7.833], [9.366, 3.856, 6.56], [3.839, 0.305, 6.258], [1.41, 3.396, 18.56], [5.399, 0.698, 6.655], [2.318, 3.066, 11.509], [9.008, 6.263, 12.063], [7.193, 7.926, 12.812], [2.068, 9.625, 14.04], [0.139, 6.048, 12.244], [7.377, 6.448, 12.132], [5.242, 8.067, 8.713], [7.236, 4.003, 10.87], [1.18, 7.208, 11.727], [3.756, 8.474, 9.284], [8.5, 3.417, 5.17], [6.584, 8.789, 8.09], [6.812, 1.622, 10.261], [3.286, 7.775, 15.561], [1.533, 9.385, 7.11], [3.312, 3.668, 7.403], [7.314, 9.8, 9.139], [3.57, 3.692, 13.846], [0.505, 9.265, 9.502], [5.182, 1.82, 7.845], [0.385, 1.879, 15.196], [7.247, 2.348, 12.886], [2.803, 6.853, 11.589], [1.046, 8.33, 8.288], [9.544, 9.111, 12.118], [8.478, 9.562, 23.295], [4.98, 0.498, 24.822], [6.821, 5.889, 18.279], [7.478, 9.299, 16.417], [1.552, 9.23, 21.156], [6.518, 5.337, 20.306], [7.92, 6.95, 20.488], [4.946, 9.532, 21.214], [9.901, 3.758, 19.937], [10.225, 5.43, 23.014], [1.473, 4.311, 23.299], [3.228, 0.174, 23.011], [3.226, 5.422, 23.004], [6.212, 7.839, 16.134], [10.228, 0.18, 23.003], [4.542, 1.422, 19.775], [3.492, 8.192, 20.653], [6.728, 6.898, 24.396], [1.476, 0.496, 24.824], [1.931, 6.918, 20.236], [2.112, 2.121, 17.25], [1.473, 2.939, 24.774], [7.102, 2.833, 16.382], [9.164, 3.361, 18.027], [4.972, 2.94, 24.777], [8.498, 7.027, 18.435], [3.225, 2.896, 22.817], [6.01, 0.046, 16.983], [6.034, 2.265, 20.68], [8.475, 5.75, 24.83], [4.086, 2.27, 17.106], [4.05, 5.204, 18.752], [3.839, 8.808, 18.724], [1.131, 4.248, 20.914], [10.226, 8.153, 22.817], [6.726, 8.151, 22.813], [6.75, 8.672, 20.662], [10.227, 6.9, 24.402], [4.977, 5.749, 24.819], [9.019, 7.984, 16.775], [10.228, 2.904, 22.816], [8.309, 4.311, 21.059], [3.228, 6.895, 24.392], [3.227, 8.148, 22.808], [10.228, 1.647, 24.397], [6.728, 0.179, 23.006], [6.728, 1.645, 24.401], [2.076, 5.265, 18.983], [9.946, 1.709, 20.087], [8.478, 0.497, 24.823], [1.477, 9.562, 23.295], [3.227, 1.645, 24.402], [0.088, 7.777, 20.734], [5.263, 7.08, 20.485], [8.476, 8.192, 24.769], [4.343, 0.263, 18.056], [4.976, 8.19, 24.766], [8.479, 2.938, 24.771], [4.976, 4.307, 23.298], [6.728, 5.426, 23.007], [8.477, 4.314, 23.301], [1.991, 6.052, 17.197], [8.641, 9.355, 21.21], [10.115, 6.019, 19.292], [1.479, 8.19, 24.768], [4.978, 9.561, 23.295], [2.316, 0.59, 18.469], [8.913, 0.153, 19.514], [1.479, 5.749, 24.825], [4.929, 2.741, 11.741], [6.722, 2.9, 22.82], [10.064, 8.833, 19.176], [0.501, 5.622, 13.755], [4.663, 5.453, 15.863], [2.467, 5.292, 14.915], [8.648, 4.096, 13.939], [2.048, 1.596, 20.811], [1.13, 8.822, 17.048], [5.305, 7.066, 14.216], [5.173, 4.144, 21.254], [4.552, 7.016, 17.412], [5.592, 1.259, 14.563], [7.134, 0.631, 20.201], [8.584, 0.733, 17.542], [6.714, 5.57, 13.302], [3.447, 10.32, 16.152], [7.973, 9.775, 14.434], [7.368, 8.811, 18.7], [6.538, 3.469, 19.253], [5.497, 3.956, 17.345]]}, "structure_after_r2SCAN": {"cell_angstrom": [10.5, 10.5, 30.0], "elements": "O O Si O Si Si Si O O O O Si O O O O O O O Si O Si O Si O Si Si O O Si O Si O O O O O Si O O Si O Si Si O O Si O O O O Si Si O O O Si O Si O O O O O O O O Si O Si Si O Hf O O Hf O Hf O O Hf O Hf O O O O O Hf Hf O O Hf O O O O Hf O O Hf O O O O O O O Hf Hf O O O O Hf O Hf O Hf Hf O O Hf Hf Hf O O Hf O O Hf O Hf O O O O Hf O Hf O O O O O O Dy Ba Ba Ba Dy O Dy Ba O O O O O O O Dy", "tags": "011100011011011010010101011011011011110001000101111110110001100010011101221111111222212112211211212112111122122121222221122211212222211122112121111111111111111111", "positions_angstrom": [[1.367, 3.552, 9.201], [2.847, 5.465, 10.553], [6.803, 5.048, 9.728], [3.474, 6.396, 12.968], [2.68, 0.043, 7.406], [1.785, 3.06, 7.705], [7.221, 2.867, 6.09], [4.892, 9.116, 13.855], [9.329, 0.487, 10.39], [1.906, 1.447, 7.638], [3.354, 1.116, 12.856], [1.93, 0.33, 12.935], [5.672, 4.278, 8.793], [9.475, 2.044, 15.355], [3.674, 8.059, 10.862], [3.459, 10.0, 8.752], [1.424, 3.096, 15.435], [0.466, 3.497, 6.78], [2.461, 7.602, 8.732], [8.668, 2.078, 16.825], [6.526, 1.433, 5.689], [3.571, 9.152, 14.744], [8.234, 2.994, 7.442], [7.714, 0.264, 10.365], [9.153, 5.465, 6.712], [8.14, 9.247, 12.827], [6.661, 2.656, 11.456], [6.089, 9.77, 6.923], [7.282, 10.187, 11.83], [3.641, 2.71, 12.465], [8.081, 5.749, 9.03], [10.444, 9.901, 10.879], [0.447, 4.689, 11.326], [5.876, 3.805, 6.303], [1.328, 10.443, 11.505], [0.755, 1.309, 13.528], [6.476, 6.301, 10.768], [1.806, 4.211, 10.595], [10.291, 7.312, 8.025], [7.688, 7.738, 7.5], [4.943, 3.433, 7.614], [1.006, 0.68, 16.095], [8.811, 6.591, 7.833], [9.366, 3.856, 6.56], [3.839, 0.305, 6.258], [1.577, 3.211, 18.382], [5.399, 0.698, 6.655], [2.452, 3.012, 11.434], [9.099, 6.227, 11.981], [7.284, 7.855, 12.746], [2.198, 9.532, 13.882], [0.216, 6.023, 12.244], [7.474, 6.38, 12.077], [5.242, 8.067, 8.713], [7.345, 3.984, 10.807], [1.241, 7.169, 11.684], [3.756, 8.474, 9.284], [8.5, 3.417, 5.17], [6.584, 8.789, 8.09], [6.874, 1.606, 10.23], [3.377, 7.659, 15.406], [1.533, 9.385, 7.11], [3.312, 3.668, 7.403], [7.314, 9.8, 9.139], [3.651, 3.55, 13.802], [0.505, 9.265, 9.502], [5.182, 1.82, 7.845], [0.533, 1.784, 15.043], [7.379, 2.336, 12.829], [2.853, 6.797, 11.536], [1.046, 8.33, 8.288], [9.62, 9.096, 12.096], [8.723, 9.279, 23.107], [5.225, 0.215, 24.634], [7.076, 5.625, 18.082], [7.585, 9.064, 16.341], [1.77, 8.995, 20.961], [6.74, 5.086, 20.096], [8.148, 6.685, 20.293], [5.187, 9.27, 21.032], [10.133, 3.498, 19.742], [10.47, 5.147, 22.825], [1.718, 4.028, 23.111], [3.473, -0.109, 22.822], [3.471, 5.138, 22.816], [6.264, 7.676, 16.02], [10.473, -0.104, 22.814], [4.748, 1.174, 19.629], [3.714, 7.956, 20.479], [6.973, 6.614, 24.207], [1.721, 0.213, 24.635], [2.161, 6.662, 20.129], [2.295, 1.956, 17.066], [1.718, 2.655, 24.585], [7.261, 2.624, 16.234], [9.355, 3.117, 17.85], [5.218, 2.657, 24.589], [8.74, 6.766, 18.254], [3.47, 2.613, 22.629], [6.168, -0.133, 16.869], [6.267, 2.021, 20.49], [8.72, 5.467, 24.641], [4.266, 2.101, 16.958], [4.248, 4.977, 18.596], [3.992, 8.634, 18.568], [1.374, 3.977, 20.75], [10.471, 7.87, 22.628], [6.972, 7.868, 22.624], [6.982, 8.404, 20.482], [10.472, 6.617, 24.213], [5.222, 5.465, 24.63], [9.142, 7.693, 16.55], [10.473, 2.62, 22.627], [8.528, 4.024, 20.853], [3.473, 6.612, 24.204], [3.472, 7.864, 22.62], [10.473, 1.363, 24.209], [6.974, -0.104, 22.817], [6.973, 1.361, 24.212], [2.278, 5.044, 18.87], [10.166, 1.447, 19.889], [8.723, 0.214, 24.635], [1.722, 9.278, 23.106], [3.472, 1.362, 24.213], [0.31, 7.557, 20.547], [5.487, 6.842, 20.253], [8.721, 7.909, 24.58], [4.49, 0.069, 17.904], [5.221, 7.906, 24.578], [8.724, 2.655, 24.582], [5.221, 4.024, 23.11], [6.973, 5.143, 22.819], [8.722, 4.03, 23.112], [2.245, 5.939, 17.105], [8.906, 9.08, 21.01], [10.365, 5.75, 19.117], [1.724, 7.907, 24.579], [5.223, 9.278, 23.106], [2.463, 0.428, 18.277], [9.13, -0.099, 19.328], [1.724, 5.466, 24.636], [5.052, 2.765, 11.674], [6.967, 2.616, 22.631], [10.261, 8.55, 18.949], [0.555, 5.659, 13.773], [4.776, 5.304, 15.691], [2.566, 5.172, 14.828], [8.779, 4.062, 13.961], [2.254, 1.34, 20.649], [1.191, 8.658, 16.742], [5.384, 6.918, 14.104], [5.419, 3.891, 21.068], [4.571, 6.821, 17.25], [5.776, 1.078, 14.434], [7.371, 0.379, 20.034], [8.763, 0.503, 17.368], [6.848, 5.477, 13.245], [3.611, 10.201, 15.977], [8.065, 9.677, 14.389], [7.597, 8.571, 18.52], [6.719, 3.216, 19.045], [5.663, 3.792, 17.16]]}, "notes_on_the_results": {"known_limit": "Where our DFT code holds a lanthanide's 4f shell in the core, it uses pslibrary's PAW files with an added f projector. That projector was set by agreement with VASP, so a repeat in VASP isn't wholly independent. "}, "run_times": ["melt and quench of 2 cells with the learned potential PET-MAD, 64 runs (162 atoms): 2,044 to 5,319 s each on 4 vCPUs (AMD EPYC, Intel Xeon).", "r²SCAN relaxation in our DFT code, 128 runs (162 atoms): 120 to 1,355 s each on 16 vCPUs (AMD EPYC, Intel Xeon).", "HSE06 single point in our DFT code, 4 runs (162 atoms): 487 to 841 s each on 16 vCPUs (AMD EPYC)."]}